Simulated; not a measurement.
{"formula": "CrSnO2", "space_group": "P6_3/mmc", "property": "phonon spectrum", "method": {"name": "harmonic phonons by finite displacements in r²SCAN+U", "program": "The DFT code for the forces and phonopy 4.13 for the interpolation, with our own scripts for the force constants and sums", "known_error": "In our tests on crystals that r²SCAN makes magnetic metals, the highest optical frequency at Γ, without any longitudinal shift, was typically 4% from the measured one and at worst 19% (12 crystals), but it gave a stable ferromagnet (hcp Co) a large imaginary mode in two programs."}, "notes": ["The force constants are from frozen waves at 8 distinct wavevectors, on a superlattice that is at least 12 Å across. The softest waves were calculated again with more k-points.", "The electrons are smeared by 0.15 eV, which weakens any anomaly that comes from the Fermi surface.", "The sums over the modes are given whether or not the crystal survives to each temperature, and leave out anharmonicity, thermal expansion, the electrons' part and the spins' part.", "The k-points can move a metal's low modes far: in our tests a denser mesh raised one by half in one metal, and made a large imaginary one real in another.", "An instability that the Fermi surface causes between the calculated wavevectors could be missed, as could a weak one to a uniform strain.", "The Debye temperature is that of a Debye spectrum with the same mean frequency, and can lie far from the usual one, which rests on the sound waves.", "The dispersion's lines are in the reciprocal axes of the conventional cell, and run from Γ up to the wave that doubles the primitive cell. A point with * is interpolated, which is least sure for the lowest branches, and can make a real mode imaginary.", "The values leave out spin–orbit coupling.", "The remaining notes are on the crystal's structure and ground state.", "r²SCAN+U can choose the wrong magnetic order, or give one to a crystal that really has none."], "caution": "Some of these results are doubtful; see the notes after them.", "values": {"has_imaginary_modes": false, "highest_frequency_cm-1": 597, "optical_frequencies_at_gamma_cm-1": [41, 41, 59, 59, 63, 63, 150, 174, 183, 438, 438, 439, 439, 441, 441, 442, 442, 486, 528, 587, 591], "frequencies_at_zone_boundary_cm-1": {"A": [28, 28, 28, 28, 61, 61, 61, 61, 91, 91, 195, 195, 438, 438, 438, 438, 442, 442, 442, 442, 508, 508, 590, 590], "M": [65, 65, 75, 99, 179, 187, 236, 250, 256, 256, 374, 377, 381, 410, 410, 431, 437, 437, 440, 464, 476, 513, 544, 554], "L": [65, 65, 88, 88, 182, 182, 244, 244, 256, 256, 378, 378, 394, 394, 410, 410, 437, 437, 459, 459, 495, 495, 550, 550]}, "dispersion_cm-1": {"(ζ, 0, 0)": {"ζ = 0": [0, 0, 0, 41, 41, 59, 59, 63, 63, 150, 174, 183, 438, 438, 439, 439, 441, 441, 442, 442, 486, 528, 587, 591], "ζ = 1/8*": [37, 43, 49, 85, 88, 98, 100, 119, 146, 162, 171, 185, 435, 435, 436, 438, 439, 442, 455, 476, 480, 522, 583, 585], "ζ = 1/4": [59, 61, 73, 104, 142, 143, 170, 170, 177, 203, 258, 261, 409, 424, 427, 429, 440, 442, 449, 472, 494, 514, 591, 595], "ζ = 3/8*": [64, 65, 78, 96, 170, 177, 214, 231, 231, 235, 346, 346, 381, 415, 416, 417, 438, 439, 439, 467, 477, 511, 575, 584], "ζ = 1/2": [65, 65, 75, 99, 179, 187, 236, 250, 256, 256, 374, 377, 381, 410, 410, 431, 437, 437, 440, 464, 476, 513, 544, 554]}, "(ζ, ζ, 0)": {"ζ = 0": [0, 0, 0, 41, 41, 59, 59, 63, 63, 150, 174, 183, 438, 438, 439, 439, 441, 441, 442, 442, 486, 528, 587, 591], "ζ = 1/6*": [79, 86, 87, 96, 146, 147, 183, 201, 202, 211, 287, 289, 400, 416, 431, 431, 438, 447, 449, 469, 495, 506, 585, 590], "ζ = 1/4": [84, 87, 123, 125, 161, 167, 224, 240, 287, 287, 368, 371, 380, 398, 413, 422, 427, 452, 455, 457, 487, 491, 551, 555], "ζ = 1/3*": [86, 86, 150, 156, 157, 157, 239, 246, 358, 358, 359, 359, 379, 381, 408, 408, 438, 438, 455, 455, 490, 490, 532, 533], "ζ = 1/2": [65, 65, 75, 99, 179, 187, 236, 250, 256, 256, 374, 377, 381, 410, 410, 431, 437, 437, 440, 464, 476, 513, 544, 554]}, "(0, 0, ζ)": {"ζ = 0": [0, 0, 0, 41, 41, 59, 59, 63, 63, 150, 174, 183, 438, 438, 439, 439, 441, 441, 442, 442, 486, 528, 587, 591], "ζ = 1/8*": [7, 7, 24, 40, 40, 59, 59, 63, 63, 144, 176, 187, 438, 438, 439, 439, 441, 441, 442, 442, 487, 527, 587, 591], "ζ = 1/4*": [15, 15, 37, 37, 47, 60, 60, 63, 63, 129, 183, 193, 438, 438, 439, 439, 441, 441, 442, 442, 492, 523, 588, 591], "ζ = 3/8*": [21, 21, 33, 33, 61, 61, 62, 62, 70, 111, 190, 196, 438, 438, 439, 439, 442, 442, 442, 442, 500, 516, 589, 591], "ζ = 1/2": [28, 28, 28, 28, 61, 61, 61, 61, 91, 91, 195, 195, 438, 438, 438, 438, 442, 442, 442, 442, 508, 508, 590, 590]}}, "density_of_states": {"bin_width_cm-1": 40, "percent_of_modes": [0, 6, 11, 5, 9, 6, 5, 2, 2, 7, 16, 14, 8, 3, 5]}, "mean_frequency_cm-1": 322, "mean_frequency_by_element_cm-1": {"Cr": 307, "Sn": 113, "O": 434}, "debye_temperature_of_the_mean_frequency_K": 618, "widest_gap_cm-1": 0, "zero_point_energy_meV_per_atom": 59.9, "vibrational_free_energy_meV_per_atom": {"50 K": 60, "100 K": 58, "200 K": 47, "298 K": 29, "600 K": -64, "1000 K": -244}, "vibrational_entropy_J_per_K_mol_atoms": {"50 K": 1.9, "100 K": 5.9, "200 K": 14.2, "298 K": 21.4, "600 K": 36.8, "1000 K": 49.1}, "isochoric_heat_capacity_J_per_K_mol_atoms": {"50 K": 3.7, "100 K": 8.4, "200 K": 16.0, "298 K": 19.9, "600 K": 23.5, "1000 K": 24.4}, "isochoric_specific_heat_at_298_K_J_per_g_K": 0.393, "mean_on_site_force_constant_N_per_m": {"Cr": 329, "Sn": 106, "O": 187}, "rms_displacement_along_one_axis_at_298_K_Å": {"Cr": 0.059, "Sn": 0.088, "O": 0.07}, "rms_displacement_along_one_axis_at_0_K_Å": {"Cr": 0.036, "Sn": 0.038, "O": 0.052}, "rms_displacement_by_axis_at_298_K_Å": {"Cr": {"c": 0.062, "perpendicular to c": 0.057}, "Sn": {"c": 0.09, "perpendicular to c": 0.087}, "O": {"c": 0.07, "perpendicular to c": 0.071}}}, "structure": {"cell": {"a": 3.062, "c": 13.098}, "sites": [["Cr", "2a", 0, 0, 0], ["Sn", "2c", "1/3", "2/3", 0.25], ["O", "4f", "1/3", "2/3", 0.075]], "relaxed_in": "r²SCAN+U (U = 1 eV on Cr)", "starting_structure": "a calculated one from the Alexandria database"}, "ground_state": {"method": "r²SCAN+U", "program": "dft", "energy_above_hull_meV_per_atom": 96, "magnetic_order": "ferromagnetic", "kind_of_order_is_decided_in_this_method": false}, "notes_on_the_results": {"notes": ["The zone's boundary is listed only where a wave doubles the cell. The softest mode there has 71% of its kinetic energy on Sn, 18% on Cr and 11% on O, and moves the atoms mostly perpendicular to c. Sn moves furthest.", "The spectrum has no gap wider than 6 cm⁻¹.", "It's calculated as a metal, without LO–TO splitting, so if the real crystal has a gap, the top of each band of modes may be too low.", "The forces are those of its calculated ferromagnetic order at 0 K.", "The remaining notes are on the crystal's structure and ground state.", "The magnetic order is undecided, since the lowest states are too close to rank with confidence.", "The crystal comes out as a metal with its U, which suits insulators: a U favours moments, and an order of charges or orbitals that would open a gap can be missed."]}, "run_times": {"this_property": ["r²SCAN+U single point (8 atoms, 1,024 k-points, spin-polarised): 33 s on 4 vCPUs (AMD EPYC).", "r²SCAN+U single point, 35 runs (spin-polarised): from 22 s (8 atoms, 3,456 k-points) to 5.2 min (16 atoms, 1,728 k-points) on 16 vCPUs (AMD EPYC), summing to 92 min.", "phonopy, phonon spectrum and thermal properties from given force constants (8 atoms): 2 s on 4 vCPUs (AMD EPYC).", "phonopy, phonon density of states from given force constants (8 atoms): 2 s on 4 vCPUs (AMD EPYC).", "phonopy, phonon dispersion from given force constants (8 atoms): 2 s on 4 vCPUs (AMD EPYC).", "Together these used 24 vCPU-hours."]}}